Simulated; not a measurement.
{"formula": "ThAgIn", "space_group": "P6_3/mmc", "property": "pair of antisites", "of": {"defect": "Ag and In on each other's sites", "charge": 0}, "method": {"name": "r²SCAN supercell, relaxed in a fixed cell", "program": "dft", "known_error": "It wasn't checked against measurement; in our tests larger cells changed it by up to 0.52 eV, and may change it by more where the two atoms aren't neighbours or leave their sites."}, "notes": ["Two nearby atoms of unlike elements, from among Ag, In and Th, were exchanged in a supercell of 48 atoms that repeats every 10.0 Å, and all atoms were relaxed in the fixed cell.", "The values leave out spin–orbit coupling."], "structure": {"cell": {"a": 4.981, "c": 6.891}, "sites": [["Th", "2a", 0, 0, 0], ["Ag", "2c", "1/3", "2/3", 0.25], ["In", "2d", "1/3", "2/3", 0.75]], "relaxed_in": "r²SCAN", "starting_structure": "a calculated one from the Open Quantum Materials Database"}, "values": {"energy_to_exchange_two_nearby_atoms_eV": 0.11}, "ground_state": {"method": "r²SCAN", "program": "dft", "energy_above_hull_meV_per_atom": 16, "magnetic_order": "none"}, "notes_on_the_results": {"notes": ["The cheapest pair is Ag–In (2.88 Å), whose exchange takes 0.11 eV.", "The mean distance to the atoms that were nearest to each site goes from 2.88 to 2.91 Å with In on Ag's site (2 In and 1 Ag) and from 2.88 to 2.85 Å with Ag on In's site (1 In and 2 Ag).", "The final run's finer k-points raised the swap's energy by 0.09 eV, which is included. A learned potential (PET-OMat) gave DFT its first guess. It finds the crystal itself ready to distort, which may be its own error, so it didn't look for other minima, and one may be lower. Further pairs were relaxed only with that potential, which puts In–Th (3.35 Å) and Ag–Th (3.35 Å) higher, though it can misrank them.", "The remaining notes are on the crystal's structure and ground state.", "The crystal lies 16 meV per atom above another structure of this formula, one from OQMD in space group P-6m2."]}, "run_times": {"this_property": ["The learned potential PET-OMat, relaxations of a supercell with an antisite pair (48 atoms, 3 defect positions): 24 s on 16 vCPUs (AMD EPYC).", "r²SCAN relaxation in a fixed cell, 2 runs (48 atoms, 18 k-points, 4 steps): 91 s to 1.9 min each on 16 vCPUs (Intel Xeon).", "r²SCAN single point, 3 runs (48 atoms): from 3.1 min to 3.6 min (both of those: 18 k-points, spin-polarised) on 16 vCPUs (Intel Xeon), summing to 10 min.", "r²SCAN single point, 2 runs (6 atoms): 9 s (144 k-points) and 26 s (1,440 k-points) on 4 vCPUs (Intel Xeon).", "Together these used 3.7 vCPU-hours.", "Its runs, timed or not, include those on the perfect crystal."]}}